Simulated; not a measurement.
{"formula": "C9H12CuN4O6", "space_group": "P-1", "property": "electric field gradients and quadrupole couplings", "method": {"name": "r²SCAN+rVV10", "program": "dft", "known_error": "In our tests on 74 crystals, none a known magnet or with a U, 83 quadrupole couplings lay typically 10% from the measured ones, but small ones can be far off, and in four salts with nearly degenerate d orbitals Fe's Mössbauer splittings were mostly 1.6 to 3 times too large."}, "notes": ["The gradients are for atoms at rest. Vzz is the tensor's principal value of largest size. A coupling is the size of eQVzz/h, for the isotope's tabulated quadrupole moment Q (Stone, IAEA, INDC(NDS)-0833, 2021). A site's number counts its element's sites in the structure's order.", "The gradients are those of the magnetic state, whose order, uneven filling of the orbitals or slight distortion can give a site a gradient or an asymmetry that the structure's symmetry forbids. Where it makes a site's atoms differ, the largest is given. An NQR line leaves out the hyperfine field of that order, which would split it.", "Our tests had no ²H, and no ¹⁴N in a molecule. Where water or a CH₃, NH₃ or NH₄ group turns, a measured coupling is an average, and can be far smaller.", "The remaining notes are on the crystal's structure and ground state.", "r²SCAN binds monovalent Cu in oxides too weakly against divalent Cu and the metal, by about 0.1 eV for each Cu atom in our test against measurement. So it makes Cu₂O unstable against CuO and Cu, though the real one is stable.", "Without a U, the gap in r²SCAN+rVV10 of a compound with moments on an open d shell can be several times too narrow.", "r²SCAN+rVV10 can choose the wrong magnetic order, or give one to a crystal that really has none."], "caution": "Some of these results are doubtful; see the notes after them.", "structure": {"cell": {"a": 7.769, "b": 9.419, "c": 9.493, "alpha": 116, "beta": 100.87, "gamma": 96.16}, "sites": [["Cu", "2i", 0.1269, 0.2797, 0.0461], ["C", "2i", -0.0168, 0.5143, 0.3079], ["C", "2i", 0.0418, 0.6637, 0.439], ["C", "2i", 0.0708, 0.9389, 0.2626], ["C", "2i", 0.194, 0.8248, 0.1864], ["C", "2i", 0.2737, 0.5707, 0.3579], ["C", "2i", 0.3438, 0.8488, 0.5944], ["C", "2i", 0.3733, 0.8207, 0.8495], ["C", "2i", 0.3947, 0.2042, 0.2556], ["C", "2i", 0.5038, 0.7838, 0.9377], ["O", "2i", 0.0821, 0.0867, 0.8327], ["O", "2i", 0.1216, 0.7133, 0.0405], ["O", "2i", 0.1266, 0.0461, 0.4049], ["O", "2i", 0.2768, 0.4449, 0.9813], ["O", "2i", 0.3488, 0.8469, 0.265], ["O", "2i", 0.3632, 0.2898, 0.6902], ["N", "2i", 0.1289, 0.4573, 0.2584], ["N", "2i", 0.2255, 0.6979, 0.4687], ["N", "2i", 0.3522, 0.2306, 0.1289], ["N", "2i", 0.44, 0.8284, 0.7281], ["H", "2i", 0.026, 0.2488, 0.4886], ["H", "2i", 0.1519, 0.5549, 0.7535], ["H", "2i", 0.2237, 0.5367, 0.9908], ["H", "2i", 0.2438, 0.8463, 0.8632], ["H", "2i", 0.2616, 0.9374, 0.6384], ["H", "2i", 0.3005, 0.3955, 0.8739], ["H", "2i", 0.2818, 0.1934, 0.6003], ["H", "2i", 0.313, 0.2071, 0.3366], ["H", "2i", 0.4098, 0.5685, 0.3484], ["H", "2i", 0.4408, 0.8909, 0.5446], ["H", "2i", 0.4698, 0.2532, 0.7218], ["H", "2i", 0.5044, 0.7682, 0.0435]], "relaxed_in": "r²SCAN+rVV10", "starting_structure": "a measured one from the Crystallography Open Database"}, "values": {"sites": {"Cu": {"Vzz_1e21_V_per_m2": -13.1, "asymmetry": 0.1, "Vzz_axis": "at 84° to its shortest bond (to O)", "isotope": "63Cu", "quadrupole_coupling_size_MHz": 69.5, "highest_NQR_line_MHz": 34.8}, "C1": {"Vzz_1e21_V_per_m2": -2.23, "asymmetry": 0.1}, "C2": {"Vzz_1e21_V_per_m2": -2.9, "asymmetry": 0.35}, "C3": {"Vzz_1e21_V_per_m2": 3.57, "asymmetry": 0.32}, "C4": {"Vzz_1e21_V_per_m2": 3.71, "asymmetry": 0.44}, "C5": {"Vzz_1e21_V_per_m2": -2.08, "asymmetry": 0.18}, "C6": {"Vzz_1e21_V_per_m2": -4.08, "asymmetry": 0.79}, "C7": {"Vzz_1e21_V_per_m2": -2.42, "asymmetry": 0.61}, "C8": {"Vzz_1e21_V_per_m2": -1.94, "asymmetry": 0.18}, "C9": {"Vzz_1e21_V_per_m2": -2.3, "asymmetry": 0.05}, "O1": {"Vzz_1e21_V_per_m2": 9.23, "asymmetry": 0.96, "isotope": "17O", "quadrupole_coupling_size_MHz": 5.71, "highest_NQR_line_MHz": 1.52}, "O2": {"Vzz_1e21_V_per_m2": 9.26, "asymmetry": 0.82, "isotope": "17O", "quadrupole_coupling_size_MHz": 5.73, "highest_NQR_line_MHz": 1.56}, "O3": {"Vzz_1e21_V_per_m2": -13.9, "asymmetry": 0.28, "isotope": "17O", "quadrupole_coupling_size_MHz": 8.59, "highest_NQR_line_MHz": 2.54}, "O4": {"Vzz_1e21_V_per_m2": -13.2, "asymmetry": 0.81, "isotope": "17O", "quadrupole_coupling_size_MHz": 8.2, "highest_NQR_line_MHz": 2.24}, "O5": {"Vzz_1e21_V_per_m2": -13.7, "asymmetry": 0.26, "isotope": "17O", "quadrupole_coupling_size_MHz": 8.49, "highest_NQR_line_MHz": 2.51}, "O6": {"Vzz_1e21_V_per_m2": -13.3, "asymmetry": 0.85, "isotope": "17O", "quadrupole_coupling_size_MHz": 8.21, "highest_NQR_line_MHz": 2.23}, "N1": {"Vzz_1e21_V_per_m2": -4.47, "asymmetry": 0.53, "isotope": "14N", "quadrupole_coupling_size_MHz": 2.21, "highest_NQR_line_MHz": 1.95}, "N2": {"Vzz_1e21_V_per_m2": -5.18, "asymmetry": 0.23, "isotope": "14N", "quadrupole_coupling_size_MHz": 2.56, "highest_NQR_line_MHz": 2.07}, "N3": {"Vzz_1e21_V_per_m2": -4.59, "asymmetry": 0.51, "isotope": "14N", "quadrupole_coupling_size_MHz": 2.27, "highest_NQR_line_MHz": 1.99}, "N4": {"Vzz_1e21_V_per_m2": -5.13, "asymmetry": 0.17, "isotope": "14N", "quadrupole_coupling_size_MHz": 2.54, "highest_NQR_line_MHz": 2.01}, "H1": {"Vzz_1e21_V_per_m2": 2.73, "asymmetry": 0.12, "isotope": "2H", "quadrupole_coupling_size_MHz": 0.188, "highest_NQR_line_MHz": 0.147}, "H2": {"Vzz_1e21_V_per_m2": 2.96, "asymmetry": 0.07, "isotope": "2H", "quadrupole_coupling_size_MHz": 0.204, "highest_NQR_line_MHz": 0.157}, "H3": {"Vzz_1e21_V_per_m2": 3.69, "asymmetry": 0.12, "isotope": "2H", "quadrupole_coupling_size_MHz": 0.255, "highest_NQR_line_MHz": 0.199}, "H4": {"Vzz_1e21_V_per_m2": 2.93, "asymmetry": 0.09, "isotope": "2H", "quadrupole_coupling_size_MHz": 0.203, "highest_NQR_line_MHz": 0.157}, "H5": {"Vzz_1e21_V_per_m2": 2.56, "asymmetry": 0.06, "isotope": "2H", "quadrupole_coupling_size_MHz": 0.177, "highest_NQR_line_MHz": 0.135}, "H6": {"Vzz_1e21_V_per_m2": 3.36, "asymmetry": 0.14, "isotope": "2H", "quadrupole_coupling_size_MHz": 0.232, "highest_NQR_line_MHz": 0.182}, "H7": {"Vzz_1e21_V_per_m2": 3.78, "asymmetry": 0.12, "isotope": "2H", "quadrupole_coupling_size_MHz": 0.261, "highest_NQR_line_MHz": 0.204}, "H8": {"Vzz_1e21_V_per_m2": 2.81, "asymmetry": 0.11, "isotope": "2H", "quadrupole_coupling_size_MHz": 0.194, "highest_NQR_line_MHz": 0.151}, "H9": {"Vzz_1e21_V_per_m2": 2.76, "asymmetry": 0.11, "isotope": "2H", "quadrupole_coupling_size_MHz": 0.191, "highest_NQR_line_MHz": 0.148}, "H10": {"Vzz_1e21_V_per_m2": 2.64, "asymmetry": 0.04, "isotope": "2H", "quadrupole_coupling_size_MHz": 0.183, "highest_NQR_line_MHz": 0.139}, "H11": {"Vzz_1e21_V_per_m2": 3.57, "asymmetry": 0.1, "isotope": "2H", "quadrupole_coupling_size_MHz": 0.247, "highest_NQR_line_MHz": 0.191}, "H12": {"Vzz_1e21_V_per_m2": 2.95, "asymmetry": 0.08, "isotope": "2H", "quadrupole_coupling_size_MHz": 0.204, "highest_NQR_line_MHz": 0.157}}}, "ground_state": {"method": "r²SCAN+rVV10", "program": "dft", "energy_above_hull_meV_per_atom": 192, "magnetic_order": "ferromagnetic", "kind_of_order_is_decided_in_this_method": false}, "notes_on_the_results": {"notes": ["By Löwdin's projections, Cu's d orbitals hold 9.29 electrons, and dxy + dx²−y² − (dxz + dyz)/2 − dz² is −0.60, with z along the axis of Vzz. These counts move charge from anions to cations, so they compare only between sites with like neighbours, and to about 0.03 electron. A positive imbalance makes Vzz more positive, but uneven p orbitals, which aren't counted, often outweigh it.", "Where the asymmetry is near 1, Vzz's sign and axis say little.", "The remaining notes are on the crystal's structure and ground state.", "Its volume ends 8% smaller than in the measured structure from which it began. The calculation leaves out thermal and zero-point expansion.", "The magnetic order is undecided, since the lowest states are too close to rank with confidence."]}, "run_times": {"this_property": ["r²SCAN+rVV10 single point with electric field gradients (64 atoms, 80 k-points, spin-polarised): 1.7 min on 16 vCPUs (AMD EPYC).", "r²SCAN+rVV10 single point (64 atoms, 80 k-points, spin-polarised): 2.1 min on 16 vCPUs (AMD EPYC).", "Together these used 61 vCPU-minutes."]}}